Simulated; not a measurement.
{"subject": "GaSb with Ge on 1.56% of the Sb sites (2.7×10²⁰ cm⁻³)", "series": ["Dopants on 1.56% of the Sb sites of GaSb (2.7×10²⁰ cm⁻³)", "Ge on Sb in GaSb"], "host": {"name": "GaSb", "space_group": "F-43m", "conventional_vectors_ang": {"a": [0.0, 0.0, -6.105], "b": [0.0, 6.105, 0.0], "c": [6.105, 0.0, 0.0]}, "about": "Its lattice was relaxed beforehand in our DFT code, with r²SCAN+rVV10.", "conduction_edge_at": "Γ", "valence_edge_at": "Γ"}, "cell": {"about": "One neutral dopant in a periodic cell with the undoped lattice, so the dopants form an ordered array, all of them substitutional, with no pairs, clusters or compensating defects. It doesn't show whether so much can be dissolved, or how much of it would be active in a real sample. In particular, one neutral dopant can't form a negative DX centre by taking another's electron.", "formula": "Ga64Sb63Ge", "nearest_dopants_apart_ang": 17.3, "vectors_ang": [[0.0, 12.209, 12.209], [12.209, 0.0, 12.209], [12.209, 12.209, 0.0]]}, "structure": {"method": "r²SCAN in VASP 6.6.1 (our patched build), on a k-mesh of 3×3×3, through Γ, with our own optimiser. PBEsol first relaxed 6 starts with no symmetry in a cell of 64 atoms: the dopant on its site, with its neighbours moved out or in, with a bond broken in either of two ways, and shaken. r²SCAN then relaxed the lowest few there, each with the symmetry that it nearly had, and the best once more with no symmetry and a bond stretched. The lowest, and up to three others that might be lower at this concentration, were then relaxed in this cell. A form with less symmetry is taken only if it's lower by about 0.03 eV. In r²SCAN, a dopant whose valence differs from the replaced atom's began with a moment, and unless one is given lost it, or was lower without it. A hybrid's own relaxation, which wasn't run, might trap a carrier that this leaves free.", "site": "Sb site, beside 4 Ga", "point_group": "-43m", "keeps_the_site's_symmetry": true, "dopant's_move_ang": 0.0, "bonds_ang": ["Ga 2.454", "Ga 2.454", "Ga 2.454", "Ga 2.454"], "the_replaced_atom's_bonds_ang": ["Ga 2.643", "Ga 2.643", "Ga 2.643", "Ga 2.643"], "atoms_near_the_dopant_ang": ["Ge 0.000 0.000 0.000", "Ga -1.417 1.417 1.417", "Ga -1.417 -1.417 -1.417", "Ga 1.417 1.417 -1.417", "Ga 1.417 -1.417 1.417"]}, "lattice_strain": {"method": "r²SCAN in VASP 6.6.1 (our patched build): the doped cell's stress, less the undoped cell's and corrected for the plane waves' cutoff and the forces left on its atoms, over the host's stiffness. This is the strain that would free the cell, to first order, averaged over the dopant's orientations. It includes the free carriers' own effect. The bands below are at the undoped lattice, and the gap's further change is the undoped host's under this strain, in r²SCAN.", "known_error": "Against measured lattices, for 17 dopants in Si, Ge, diamond, GaAs, GaSb and two oxides, the median error in the strain over the dopants' density was 0.25 Å³, or 9%, with every sign right, which passed our check. In those oxides, Nb's in SrTiO₃ was 1% too large, and Sn's in In₂O₃ 37% too small. It has no layered host.", "mean_linear_strain_percent": -0.122, "linear_strain_over_the_dopants'_density_ang3": -4.43, "gap's_further_change_eV": 0.028}, "bands": {"method": "Each method is a self-consistent run in VASP 6.6.1 (our patched build) on the structure above, with a Gaussian smearing of 0.08 eV and no spin–orbit coupling. Our own script unfolds its orbitals by projecting them on the host's Bloch states. A doped cell's band edge is where most of the weight of the host's edge state has gone, so the dopant's own states may lie in the gap beyond it. Where the dopant splits degenerate states, an edge or valley is the mean of those that fold onto one k-point of the cell. Changes are from the same cell with no dopant, and an edge's own shift is against the mean potential at the cores of the host's atoms beyond the dopant's neighbours. A share on an atom is that of the weight within all the atoms' spheres. Carriers count as free where over half of their orbital (or 35%, if that gives a whole number of them) lies on the host's few states nearest the edge, or nearly all on its nearest dozen, and the edge itself holds some. Two filled orbitals that share one such state evenly count as one. The plane waves reach 430 eV, with the PAW files Ga_d_GW, Ge_d_GW and Sb_GW. The undoped host's Fermi surface for that many carriers comes from fine k-meshes of its primitive cell, in the same method, at 0 K, and gives the rigid bands' values. The unfolded band's shift and slope at 4 pairs of k-points then give the values with the dopant, and those with the same carriers in a uniform background in its place. Those points lie away from the array's Bragg planes, on HSE06's surface for the nearest of 0.5, 1, 2 or 3 carriers in the cell. An ordered array also slows an orbital just by mixing in the host's states that it folds nearby, as a random alloy wouldn't. So the slope is divided by that which the same mixture of up to 14 of the nearest would have in the rigid bands. The Fermi level and the edges keep the array's repulsion between those states, except among nearly level ones, whose mean is taken. The optical mass is ne²/ε₀ωp², with ωp unscreened, so a measured plasma edge lies lower by about √ε∞. It has no enhancement by phonons. None of these functionals has the carriers' dynamical screening, which narrows a real doped crystal's gap, and only the hybrid has part of their exchange. The absorption edge is the lowest vertical transition that the carriers don't block, whether or not it's allowed, with no excitons or band tails. The band that holds no carriers is taken to shift as its edge does. The array folds host states near the valence edge onto each other, and the dopant's self-consistent potential mixes them. The scattering potential is the root-mean-square matrix element between those that first become nearly level, about 0.22 eV from the edge and 0.45 Å⁻¹ apart, times the cell's volume. Where a second band is nearly level at the same wavevector, the mean includes the element with it too, which may be zero by symmetry. In the Born approximation the rate of scattering between them goes as its square. It isn't a mobility, and says nothing of scattering between other states. It's left out where the dopant mixes them strongly with further levels.", "known_error": "The masses missed our check against measured plasma energies: for 10 pairs of host and dopant, HSE06's median error was 32%, and the meta-GGAs' 19 to 34%. In HSE06, Mo in In₂O₃ got no mass, and counts as a miss. P in Ge was within 1%, Sn in In₂O₃ about 10% too light, C in GaAs 45% too heavy, and Nb in SrTiO₃ 65% too light. Two labs' masses for Al in ZnO themselves differ by a factor of 1.8. The rise of the absorption edge, or of the Fermi level over the valence edge, missed our check: for 10 donors in oxides and GaN, HSE06's was always above the measured one, by a median of 0.24 eV, or 82%, and the meta-GGAs' by 0.23 to 0.29 eV. It had the right order in 39 of the 41 pairs of one lab's samples that differ by over 0.05 eV. The gap's narrowing by carriers missed our check: for Si in β-Ga₂O₃ and Zn in GaAs, HSE06 gave only about 12% of that inferred from measurements, and the meta-GGAs about 5%. In our tests on F in ZnO and Al in Si, a cutoff of 620 eV with finer grids moved the meta-GGAs' change of gap, Fermi level and mass by at most 1%. For Al in 54 atoms of Si, a finer k-mesh moved HSE06's by 3%, 1% and under 1%. The array's shape matters. For 147 dopants in two shapes of cell, scaled to one concentration, r²SCAN's change of gap differed by a median of 0.012 eV (28% of it), and for one in ten by over 0.04 eV, or more than its own size. Between two shapes of cell, for 120 donors and acceptors in r²SCAN, the dopant's effect on the Fermi level differed by a median of 0.006 eV (2% of its depth), and for one in ten by over 0.04 eV (9%). Its effect on the mass differed by under 4% of the mass for nine in ten. ", "r²SCAN, a meta-GGA": {"k_mesh": "3×3×3, through Γ", "spin": "It was run without spin.", "outcome": "Each dopant gives 1 free hole to the host's valence band, or 2.7×10²⁰ cm⁻³.", "gap_change_eV": -0.019, "conduction_edge": {"shift_eV": 0.012, "weight_kept_percent": 100, "on_the_dopant_percent": 0.8}, "valence_edge": {"shift_eV": 0.031, "weight_kept_percent": 99, "on_the_dopant_percent": 1.3}, "next_valleys": [{"band": "conduction", "at": "L", "from_the_edge_when_undoped_eV": 0.194, "change_eV": 0.006}, {"band": "conduction", "at": "0.81 of the way from Γ to X", "from_the_edge_when_undoped_eV": 0.558, "change_eV": 0.009}], "free_holes": {"with_the_dopant": {"fermi_level_below_the_valence_edge_eV": 0.162, "fermi_level_below_the_conduction_edge_eV": 0.649, "absorption_edge's_rise_eV": 0.279, "optical_mass_in_electron_masses": 0.297, "unscreened_plasma_energy_eV": 1.13}, "undoped_in_a_uniform_background": {"gap_change_eV": 0.0, "fermi_level_below_the_valence_edge_eV": 0.163, "absorption_edge's_rise_eV": 0.3, "optical_mass_in_electron_masses": 0.296, "unscreened_plasma_energy_eV": 1.13}, "undoped_with_rigid_bands": {"fermi_level_below_the_valence_edge_eV": 0.163, "absorption_edge's_rise_eV": 0.3, "optical_mass_in_electron_masses": 0.295, "unscreened_plasma_energy_eV": 1.13, "states_at_the_fermi_level_per_eV_cm3": 2.6e+21}, "rigid_bands'_change_with_spin_orbit_coupling": {"fermi_level's_depth_eV": 0.139, "optical_mass_percent": 25}}, "band_at_the_fermi_surface": {"slope_over_the_undoped_band's": 0.99, "at_each_pair_of_k_points": [0.99, 0.99, 0.99, 1.0], "with_only_the_seven_nearest_put_down_to_the_array": 0.99, "with_the_array's_own_slowing": 0.99, "weight_kept_percent": 99, "on_the_dopant_percent": 1.3, "mostly_in_its_shell": "p", "on_the_replaced_atom_when_undoped_percent": 1.2}, "scattering_potential_for_holes_eV_ang3": 35.0}, "TASK, a meta-GGA made for band gaps": {"k_mesh": "3×3×3, through Γ", "spin": "It was run without spin.", "outcome": "Each dopant gives 1 free hole to the host's valence band, or 2.7×10²⁰ cm⁻³.", "gap_change_eV": -0.028, "conduction_edge": {"shift_eV": 0.004, "weight_kept_percent": 100, "on_the_dopant_percent": 0.8}, "valence_edge": {"shift_eV": 0.032, "weight_kept_percent": 99, "on_the_dopant_percent": 1.3}, "next_valleys": [{"band": "conduction", "at": "L", "from_the_edge_when_undoped_eV": 0.217, "change_eV": 0.008}, {"band": "conduction", "at": "0.81 of the way from Γ to X", "from_the_edge_when_undoped_eV": 0.67, "change_eV": 0.013}], "free_holes": {"with_the_dopant": {"fermi_level_below_the_valence_edge_eV": 0.174, "fermi_level_below_the_conduction_edge_eV": 1.052, "absorption_edge's_rise_eV": 0.28, "optical_mass_in_electron_masses": 0.287, "unscreened_plasma_energy_eV": 1.15}, "undoped_in_a_uniform_background": {"gap_change_eV": 0.0, "fermi_level_below_the_valence_edge_eV": 0.175, "absorption_edge's_rise_eV": 0.309, "optical_mass_in_electron_masses": 0.286, "unscreened_plasma_energy_eV": 1.15}, "undoped_with_rigid_bands": {"fermi_level_below_the_valence_edge_eV": 0.175, "absorption_edge's_rise_eV": 0.309, "optical_mass_in_electron_masses": 0.285, "unscreened_plasma_energy_eV": 1.15, "states_at_the_fermi_level_per_eV_cm3": 2.5e+21}}, "band_at_the_fermi_surface": {"slope_over_the_undoped_band's": 1.0, "at_each_pair_of_k_points": [1.0, 1.0, 0.99, 1.0], "with_only_the_seven_nearest_put_down_to_the_array": 1.0, "with_the_array's_own_slowing": 0.99, "weight_kept_percent": 99, "on_the_dopant_percent": 1.4, "mostly_in_its_shell": "p", "on_the_replaced_atom_when_undoped_percent": 1.2}, "scattering_potential_for_holes_eV_ang3": 36.0}, "LAK, a meta-GGA made for gaps and bonding": {"k_mesh": "3×3×3, through Γ", "spin": "It was run without spin.", "outcome": "Each dopant gives 1 free hole to the host's valence band, or 2.7×10²⁰ cm⁻³.", "gap_change_eV": -0.022, "conduction_edge": {"shift_eV": 0.012, "weight_kept_percent": 100, "on_the_dopant_percent": 0.8}, "valence_edge": {"shift_eV": 0.034, "weight_kept_percent": 99, "on_the_dopant_percent": 1.3}, "next_valleys": [{"band": "conduction", "at": "L", "from_the_edge_when_undoped_eV": 0.129, "change_eV": 0.006}, {"band": "conduction", "at": "0.81 of the way from Γ to X", "from_the_edge_when_undoped_eV": 0.464, "change_eV": 0.01}], "free_holes": {"with_the_dopant": {"fermi_level_below_the_valence_edge_eV": 0.162, "fermi_level_below_the_conduction_edge_eV": 0.901, "absorption_edge's_rise_eV": 0.271, "optical_mass_in_electron_masses": 0.304, "unscreened_plasma_energy_eV": 1.12}, "undoped_in_a_uniform_background": {"gap_change_eV": -0.003, "fermi_level_below_the_valence_edge_eV": 0.164, "absorption_edge's_rise_eV": 0.291, "optical_mass_in_electron_masses": 0.302, "unscreened_plasma_energy_eV": 1.12}, "undoped_with_rigid_bands": {"fermi_level_below_the_valence_edge_eV": 0.164, "absorption_edge's_rise_eV": 0.294, "optical_mass_in_electron_masses": 0.302, "unscreened_plasma_energy_eV": 1.12, "states_at_the_fermi_level_per_eV_cm3": 2.6e+21}}, "band_at_the_fermi_surface": {"slope_over_the_undoped_band's": 0.99, "at_each_pair_of_k_points": [0.99, 0.99, 0.99, 1.0], "with_only_the_seven_nearest_put_down_to_the_array": 0.99, "with_the_array's_own_slowing": 0.99, "weight_kept_percent": 99, "on_the_dopant_percent": 1.4, "mostly_in_its_shell": "p", "on_the_replaced_atom_when_undoped_percent": 1.2}, "scattering_potential_for_holes_eV_ang3": 36.0}, "no_result": {"HSE06": "It wasn't run in this cell."}}, "run_times": ["PBEsol relaxation of a doped cell in VASP, 6 runs (64 atoms): 141 to 275 s each on 16 vCPUs (AMD EPYC, Intel Xeon).", "r²SCAN relaxation of a doped cell in VASP, 3 runs (64 to 128 atoms): 679 to 6,395 s each on 32 vCPUs (AMD EPYC, Intel Xeon).", "r²SCAN bands of the doped cell in VASP (128 atoms): 5,829 s on 32 vCPUs (AMD EPYC).", "r²SCAN bands of the undoped cell in VASP (128 atoms): 14,123 s on 32 vCPUs (Intel Xeon).", "r²SCAN bands of the undoped cell with carriers in a uniform background in VASP (128 atoms): 8,638 s on 32 vCPUs (AMD EPYC).", "TASK bands of the doped cell in VASP (128 atoms): 6,470 s on 32 vCPUs (Intel Xeon).", "TASK bands of the undoped cell in VASP (128 atoms): 7,099 s on 32 vCPUs (AMD EPYC).", "TASK bands of the undoped cell with carriers in a uniform background in VASP (128 atoms): 3,866 s on 32 vCPUs (AMD EPYC).", "LAK bands of the doped cell in VASP (128 atoms): 5,293 s on 32 vCPUs (AMD EPYC).", "LAK bands of the undoped cell in VASP (128 atoms): 6,233 s on 32 vCPUs (AMD EPYC).", "LAK bands of the undoped cell with carriers in a uniform background in VASP (128 atoms): 4,467 s on 32 vCPUs (Intel Xeon).", "r²SCAN stress of the doped cell in VASP (128 atoms): 5,155 s on 60 vCPUs (Intel Xeon).", "r²SCAN stress of the undoped cell in VASP (128 atoms): 9,825 s on 60 vCPUs (Intel Xeon)."]}